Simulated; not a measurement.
{"formula": "Ti4CrSb2", "space_group": "I4/mcm", "property": "magnetic ordering temperature, exchange couplings and magnons", "method": {"name": "r²SCAN linear response, with a classical Monte Carlo", "program": "The DFT code and UppASD 6.0.2"}, "notes": ["The spins are turned slightly, with all the electrons free to relax, and the energy is mapped on E = −Σ J e·e over pairs of unit vectors, so a positive J favours parallel spins.", "The model leaves out anisotropy, which can hold a collinear order against a small gain.", "The Curie–Weiss temperature is much rougher than an ordering temperature, and can have the wrong sign where couplings compete.", "A coupling's neighbours are the number of such pairs that an atom of its first site has, on average.", "The values leave out spin–orbit coupling.", "The remaining notes are on the crystal's structure and ground state.", "r²SCAN puts the magnetic metals Cr, Fe and Co too low in energy beside many of their compounds, so one that has been made can seem unstable, most of all where that element is among its competing phases."], "caution": "Some of these results are doubtful; see the notes after them.", "values": {"curie_temperature_K": null, "mean_field_temperature_K": null, "curie_weiss_temperature_K": 86, "model_keeps_the_order": false, "magnon_bandwidth_meV": null, "mean_spins_by_hirshfeld_partitioning_μB": {"Cr": 0.81}, "chief_couplings": [{"pair": "Cr–Cr", "distance_Å": 2.51, "neighbours": 2, "J_meV": 9.0}, {"pair": "Cr–Cr", "distance_Å": 5.02, "neighbours": 2, "J_meV": 0.8}, {"pair": "Cr–Cr", "distance_Å": 7.31, "neighbours": 4, "J_meV": 0.31}, {"pair": "Cr–Cr", "distance_Å": 7.53, "neighbours": 2, "J_meV": -0.5}, {"pair": "Cr–Cr", "distance_Å": 7.73, "neighbours": 8, "J_meV": 0.6}, {"pair": "Cr–Cr", "distance_Å": 8.86, "neighbours": 8, "J_meV": 0.18}]}, "structure": {"cell": {"a": 10.334, "c": 5.017}, "sites": [["Ti", "16k", 0.0801, 0.1985, 0], ["Cr", "4a", 0, 0, 0.25], ["Sb", "8h", 0.1454, 0.6454, 0]], "relaxed_in": "r²SCAN", "starting_structure": "a guess, made by putting other elements into another crystal's structure, and relaxing or resizing it with learned potentials"}, "ground_state": {"method": "r²SCAN", "program": "dft", "energy_above_hull_meV_per_atom": 91, "magnetic_order": "ferrimagnetic", "kind_of_order_is_decided_in_this_method": false}, "notes_on_the_results": {"notes": ["In this calculation it is a metal. The moment on Ti (0.27 μB) counts as induced, and not as a spin. Induced moments are by Hirshfeld's partitioning. The spins of Cr are given the atoms' own moments, by Hirshfeld's partitioning, since the DFT code's figure for the moment that turns with each is much smaller, or of the other sign. The magnons depend on that choice, and are rough.", "All of one atom's couplings add up to: Cr +22.1 meV. The model fades them out between 12 and 24 Å, and each sum is of the faded ones, though the chief couplings are given whole.", "Cooled in UppASD, the model ends in a spiral with a period of about 35 Å, 0.94 meV per spin below this order. That gain is 7.8% of the cooled state's energy. In that state the Cr–Cr pairs at 2.51 Å that are parallel in this order have a mean cosine of +0.90, and the Cr–Cr pairs at 7.53 Å that are parallel in this order have a mean cosine of +0.22.", "In a classical Monte Carlo (UppASD) the cooled state orders at 46 K, against 92 K in mean field. Since that state isn't the collinear order that was calculated, neither of its temperatures is given as a value. Couplings from small turns may not hold so far from the calculated order, so they suggest only that turning some spins would lower it. Moments this small change their size as they turn, which the model leaves out, so the temperatures may be wrong by a factor of two or more.", "The response is on a k-mesh of 360 points, with a smearing of 0.1 eV.", "A metal's distant couplings converge slowly. In our test on 142 metals of up to 16 atoms, by the force theorem, a k-mesh 1.5 times as fine, with the couplings faded out by 36 Å, changed the mean-field temperature by a median 1%. It changed those stiffnesses and magnon speeds that we would give as values by a median 3%, and one in ten by over 14%, and it reversed the order's stability against small turns in 9 of the metals.", "The remaining notes are on the crystal's structure and ground state.", "The magnetic order is undecided, since the lowest states are too close to rank with confidence. DFT often gives a metal weak moments that the real one lacks, so this one's may not be real."]}, "run_times": {"this_property": ["r²SCAN single point (14 atoms, 81 k-points, spin-polarised, light settings): 12 s on 4 vCPUs (AMD EPYC).", "r²SCAN single point with exchange couplings (14 atoms, 360 k-points, spin-polarised): 21 min on 16 vCPUs (Intel Xeon).", "UppASD, classical Heisenberg Monte Carlo temperature scan with the model's ground state (2 spins and 446 couplings per cell, supercells of some thousands of spins): 11 min on 2 vCPUs (AMD EPYC).", "Together these used 5.9 vCPU-hours."]}}